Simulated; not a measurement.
{"formula": "LiAuF6", "space_group": "R-3", "property": "effective masses", "method": {"name": "r²SCAN without spin–orbit coupling or phonons, as the bare bands' conductivity masses, averaged over each edge's carriers at 300 K", "program": "The DFT code and BoltzTraP2 26.3.1"}, "notes": ["A carrier's mass is the harmonic mean over directions.", "The distance to the next band is the least at one k-point, among the states within 0.1 eV of the edge.", "Coordinates of k are in the reciprocal axes of the conventional cell.", "The remaining notes are on the crystal's structure and ground state.", "In our tests on compounds of Rh, Ir, Pd, Pt or Au with oxygen or a halogen, the gap in r²SCAN was typically 30 to 50% narrower than HSE06's, which may itself be too wide."], "caution": "Some of these results are doubtful; see the notes after them.", "structure": {"cell": {"a": 4.961, "c": 13.644}, "sites": [["Li", "3a", 0, 0, 0], ["Au", "3b", 0, 0, 0.5], ["F", "18f", 0.0125, 0.3615, 0.248]], "relaxed_in": "r²SCAN", "starting_structure": "a calculated one from the Materials Project"}, "values": {"electron_mass_mₑ": 9.6, "electron_masses_by_direction_mₑ": {"in the ab plane": 15, "along c": 5.7}, "electron_density_of_states_mass_mₑ": 27, "effective_density_of_conduction_states_at_300_K_per_cm3": 3.5e+21, "conduction_bottom_at": "near k = (0.41, −0.2, 0.92)", "distance_to_the_next_conduction_band_eV": 0.0, "hole_mass_mₑ": 3.8, "hole_masses_by_direction_mₑ": {"in the ab plane": 4.2, "along c": 3.1}, "hole_density_of_states_mass_mₑ": 9.1, "effective_density_of_valence_states_at_300_K_per_cm3": 6.9e+20, "valence_top_at": "zone-boundary point k = (0, 0.5, 1)", "distance_to_the_next_valence_band_eV": 0.13}, "ground_state": {"method": "r²SCAN", "program": "dft", "energy_above_hull_meV_per_atom": 0, "magnetic_order": "none"}, "notes_on_the_results": {"on_the_method": {"known_error": "We have no test on bands as narrow as its electrons' and holes', whose masses depend strongly on the functional, and whose real carriers often hop as small polarons."}}, "run_times": {"this_property": ["r²SCAN single point with band energies, 3 runs (8 atoms, 98 k-points): from 3 s (bands at 1 k-point) to 10 s (bands at 114 k-points) on 4 vCPUs, summing to 18 s.", "r²SCAN single point with band energies, 3 runs (8 atoms, 98 k-points): from 4 s to 6 s (both of those: bands at 320 k-points) on 16 vCPUs (AMD EPYC), summing to 16 s.", "BoltzTraP2, band interpolation and Boltzmann transport (8 atoms, 5 bands, 473 irreducible k-points): 10 s on 4 vCPUs (Intel Xeon).", "Together these used 6.1 vCPU-minutes."]}}